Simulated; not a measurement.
{"step": "RhCl(CO)* → RhCl* + CO*", "covered_by": "O*, 8 in the cell, or 7.9 a nm²", "face": "Rh(111)", "about": "Part of a network of reactions for the thermal atomic layer deposition of Rh on itself. The slab was cut from the crystal at rev-vdW-DF2's lattice (a = 3.811 Å), and is 6.6 Å thick, with its lowest 50% of atoms held. In rev-vdW-DF2's tests of this slab with Cl, CO and an adatom, a finer k-mesh than the energies' moved an energy of adsorption by up to 0.01 eV (0.6%), a wider cell (where the site was the same) by 0.04 eV (2.1%), and more held layers by 0.06 eV (3.0%), where the percentages are of those energies' mean size. The clean slab has no moment in rev-vdW-DF2, but r²SCAN+rVV10 has a magnetic state that is 3 meV an atom lower, which isn't used.", "method": "Plane-wave PAW DFT in our DFT code. rev-vdW-DF2 made the structures and vibrations, from starts that learned potentials proposed, and r²SCAN+rVV10, optB88-vdW and RPBE are single points on those structures. optB88-vdW is close kin to rev-vdW-DF2, so their agreement shows little. RPBE has no dispersion, so it binds large fragments too weakly, to the slab and to each other. A star marks what is adsorbed. Energies are electronic, with no zero-point energy unless they say so. PET-MAD ran with D3 dispersion. The slab is Rh64, with its lowest 32 atoms held, in a cell of 1.01 nm² by 22.5 Å, with a dipole correction. Its k-mesh is 2×2 shifted for structures and 3×3 shifted for energies, which are extrapolated from a Gaussian smearing of 0.2 eV. Each energy had a search for lower electronic states. rev-vdW-DF2's also tested for a magnet, and the other methods have spin only where it found one. In a bond or a structure the slab's atoms are marked (s) and the layer's (l), and z is from the slab's highest atom under the layer alone. Atoms count as bonded within 1.22 times the sum of their covalent radii plus 0.1 Å, and hollows of different stacking aren't told apart. Wavenumbers are with the slab held still, so by the reduced mass the stretch of a bond to one of its atoms is too low, by up to about half where that atom is much the lighter. The layer is held still too, so the stretch of a heavy atom's bond to one of its light atoms can be several times too low. The layer's copies are spectators, and whatever the equation names is added to them. Every structure has that same count, which stay whole on the slab but are arranged anew, and its energy is taken against the layer alone, as its own search arranged it, which needn't be the lowest way. What is added can squeeze the spectators into the rest of a small cell, which can cost more than on a wide face at this coverage. Only a metal atom that is added, bare or in a complex, may bond to spectators, and not if one of its ligands is their like. Any other bond to one counts as another species, and so as another step. Whether such a layer would form, or last at a process's temperature, isn't tested here. Each reactant and product is at its lowest found, in a cell of its own with the whole layer.", "the_layer_alone_in_rev-vdW-DF2": {"copies_by_their_bonds": {"O to 3 Rh": 8}}, "search": "The learned potential PET-MAD began 18 scans and 40 guesses with the bonds half made, tried tops in 80 further arrangements of the spectators, and refined the lowest. DFT tried 3 of its lowest paths, and a lower one may exist. Moves between sites, of the spectators too, are taken to be faster than the step.", "known_errors": ["Against 15 barriers of small molecules on Ru, Rh, Ir and NiAl, derived from measurements (three are those of functionals that match molecular beams, one of them RPBE), the mean absolute error was 0.41 eV (46% of the mean size) in rev-vdW-DF2, 0.50 (55%) in r²SCAN+rVV10, 0.35 (39%) in optB88-vdW and 0.16 (18%) in RPBE. On average rev-vdW-DF2 put the 7 from the gas 0.56 eV (77%) too low, the 5 splittings on the surface 0.29 eV (31%) too low and the 3 recombinations 0.28 eV (22%) too high. In rev-vdW-DF2, 29 differences between them of over 0.2 eV (0.87 on average) were 58% off, and 86% had the right sign. So rev-vdW-DF2 missed our pass mark (0.2 eV and 25%, with differences under 50% off and 85% right in sign). RPBE met it. Trends between faces are barely tested. No measured case had a halogen, a precursor or a large ligand, or was on Mo or a silicide.", "In all 26 whole reactions that were checked against tabulated enthalpies (of metal halides, carbonyls and RuO₄), all four methods put the way from the gaseous precursor to the film too far uphill, by a mean 1.6 to 1.9 eV a molecule (47% to 57% of the mean size). Their spread doesn't show this error, and how it's shared among the steps is unknown.", "That check is of clean faces. Among spectators only two values were checked, water's binding among O on Ru and CO's barrier to burning among O on Rh (with 0.44 of a layer, against the measured 0.5), and the mean absolute error was 0.18 eV (20% of the mean size) in rev-vdW-DF2, 0.33 (37%) in r²SCAN+rVV10, 0.18 (21%) in optB88-vdW and 0.27 (30%) in RPBE. These are too few for a pass.", "A lower arrangement may exist. A fragment that is no step's reactant has seldom had such a start.", "Of 161 random states and tops on covered faces, a search twice as long from another seed found one lower by over 0.1 eV for 29 (18%), by 1.12 eV at most, and only a higher one for 25. It found one for 1 of the 2 that had none.", "In 14 random cases with no spin in the narrower cells, VASP's r²SCAN+rVV10 gave the saddles' heights over their two ends within 0.008 eV of this program's on average (1.0% of their mean size), and 0.04 eV at worst."], "outcome": "The top is a saddle that was converged on DFT's forces, with a negative curvature along its mode. DFT relaxations from its two sides gave the structures before and after it. Those could stop at 0.05 eV/Å, so either may be a shelf and no true minimum.", "top_above_the_reactants_eV": {"covered": {"rev-vdW-DF2": 1.0, "r²SCAN+rVV10": 1.09, "optB88-vdW": 1.02, "RPBE": 1.01, "range": "0.09 eV, 9% of their mean size (0.09 eV without RPBE)"}, "clean": {"rev-vdW-DF2": 0.49, "r²SCAN+rVV10": 0.51, "optB88-vdW": 0.53, "RPBE": 0.63}}, "top_above_the_products_eV": {"covered": {"rev-vdW-DF2": 0.73, "r²SCAN+rVV10": 0.74, "optB88-vdW": 0.79, "RPBE": 0.92, "range": "0.19 eV, 24% of their mean size (0.06 eV without RPBE)"}, "clean": {"rev-vdW-DF2": 0.02, "r²SCAN+rVV10": 0.0, "optB88-vdW": 0.03, "RPBE": 0.08}}, "reaction_energy_eV": {"covered": {"rev-vdW-DF2": 0.26, "r²SCAN+rVV10": 0.35, "optB88-vdW": 0.23, "RPBE": 0.09, "range": "0.26 eV, 112% of their mean size (0.12 eV without RPBE)", "signs": "agree"}, "clean": {"rev-vdW-DF2": 0.47, "r²SCAN+rVV10": 0.51, "optB88-vdW": 0.5, "RPBE": 0.54}}, "rise_of_the_top_from_the_clean_face_eV": {"rev-vdW-DF2": 2.17, "r²SCAN+rVV10": 2.2, "optB88-vdW": 2.17, "RPBE": 2.34, "range": "0.17 eV, 8% of their mean size (0.03 eV without RPBE)", "signs": "agree"}, "rates": {"about": "By transition-state theory, at kT/h over the highest in free energy of the top and the two sides, with no tunnelling, diffusion or count of equivalent paths. Where two fragments meet, a constant is per site, and is to be multiplied by both coverages. The adsorbate's atoms vibrate harmonically on a rigid slab, with imaginary modes and those under 50 cm⁻¹ raised to that, which understates the entropy of what is loosely bound. They leave out the layer's own vibrations and the entropy of its arrangements.", "°C": [200, 300, 400], "forward": {"rev-vdW-DF2_zero_point_change_to_the_top_eV": -0.02, "rev-vdW-DF2_prefactor_over_the_top_at_300_°C_per_s": "3.5e+12", "log10_rate_constant_per_s": {"rev-vdW-DF2": [2.2, 4.0, 5.3], "r²SCAN+rVV10": [1.2, 3.2, 4.6], "optB88-vdW": [1.9, 3.8, 5.1], "RPBE": [2.0, 3.9, 5.2], "range": [1.0, 0.8, 0.7], "range_without_RPBE": [1.0, 0.8, 0.7]}}, "backward": {"rev-vdW-DF2_zero_point_change_to_the_top_eV": -0.03, "rev-vdW-DF2_prefactor_over_the_top_at_300_°C_per_s": "1.9e+12", "log10_rate_constant_per_s": {"rev-vdW-DF2": [4.8, 6.1, 7.0], "r²SCAN+rVV10": [4.7, 6.1, 7.0], "optB88-vdW": [4.2, 5.6, 6.6], "RPBE": [2.8, 4.5, 5.7], "range": [2.0, 1.6, 1.3], "range_without_RPBE": [0.6, 0.5, 0.4]}}}, "in_rev-vdW-DF2": {"apart": {"RhCl(CO)*": "Rh to 3 Rh; C to 1 Rh; Cl to 1 Rh", "RhCl*": "Rh to 3 Rh; Cl to 1 Rh; Rh to a spectator's O", "CO*": "C to 1 Rh"}, "along_the_path": {"before": {"eV_against_the_top_on_the_structures_mesh": -0.46, "parting_Rh1–C2_Å": 1.87, "bonded": "Rh to 3 Rh; C to 1 Rh; Cl to 1 Rh"}, "top": {"eV_against_the_top_on_the_structures_mesh": 0.0, "parting_Rh1–C2_Å": 2.63, "bonded": "Rh to 3 Rh; C to 2 Rh; Cl to 1 Rh"}, "after": {"eV_against_the_top_on_the_structures_mesh": -0.11, "parting_Rh1–C2_Å": 3.19, "bonded": "Rh to 3 Rh; C to 3 Rh; Cl to 1 Rh"}}, "at_the_top": {"bonds_to_the_slab_Å": {"Rh1–Rh(s)": [2.49, 2.52, 2.71], "C2–Rh(s)": [2.0, 2.07], "Cl4–Rh(s)": [2.4]}, "own_bonds_Å": {"C2–O3": 1.18, "Rh1–Cl4": 2.31}, "bader_charge_e": -0.15, "bader_charges_e": {"Rh1": 0.4, "C2": 0.81, "O3": -1.05, "Cl4": -0.31}, "work_function_eV": {"the_layer_alone": 6.42, "with_it": 6.1}, "wavenumbers_cm-1": "95i 78 103 132 163 177 185 205 269 349 448 1790", "to_the_nearest_spectators_Å": ["C2–O(l) 2.87", "Rh1–O(l) 2.96", "Rh1–O(l) 2.98"], "structure_Å": "Rh1 0.00 0.00 1.96; C2 -2.61 0.07 1.57; O3 -2.80 -0.02 2.73; Cl4 1.99 1.12 2.30; Rh(s) -1.67 -0.99 0.06; Rh(s) 1.02 -0.97 -0.12; Rh(s) -0.30 1.33 -0.12; Rh(s) -3.03 1.28 0.03; Rh(s) 2.37 1.32 -0.06; O(l) -3.08 2.88 1.22; O(l) -0.23 2.84 1.17; O(l) 2.30 -1.72 1.17"}}, "run_times": ["a search for a fragment's layers with the learned potential PET-MAD (84 atoms): 712 s on 16 vCPUs (AMD EPYC).", "anneals by molecular dynamics, and relaxations with a learned potential, and not DFT (72 atoms): 113 s on one shared H100.", "relaxations with a learned potential, and not DFT (72 atoms): 1 s on one shared H100.", "rev-vdW-DF2 relaxation of a slab in our DFT code, 5 runs (72 atoms): 29 to 57 s each on 16 vCPUs (AMD EPYC, Intel Xeon).", "rev-vdW-DF2 single point on a slab in our DFT code, with a search for lower electronic states, 3 runs (72 to 76 atoms): 22 to 791 s each on 16 vCPUs (AMD EPYC, Intel Xeon).", "a search for a fragment's poses with the learned potential PET-MAD (68 atoms): 409 s on 16 vCPUs (AMD EPYC).", "a search for a step's saddles with the learned potential PET-MAD, 2 runs (68 to 76 atoms): 589 to 1,030 s each on 16 vCPUs (AMD EPYC).", "a search for a fragment's poses among spectators with the learned potential PET-MAD (76 atoms): 144 s on 16 vCPUs (AMD EPYC).", "rev-vdW-DF2 search for a saddle and its ends in our DFT code, with the learned potential PET-MAD choosing the steps (76 atoms): 1,150 s on 16 vCPUs (AMD EPYC).", "r²SCAN+rVV10 single point on a slab in our DFT code, with a search for lower electronic states, 2 runs (72 to 76 atoms): 107 to 192 s each on 16 vCPUs (AMD EPYC, Intel Xeon).", "optB88-vdW single point on a slab in our DFT code, with a search for lower electronic states, 2 runs (72 to 76 atoms): 33 to 134 s each on 16 vCPUs (AMD EPYC, Intel Xeon).", "RPBE single point on a slab in our DFT code, with a search for lower electronic states, 2 runs (72 to 76 atoms): 30 to 53 s each on 16 vCPUs (AMD EPYC).", "rev-vdW-DF2 force constants of an adsorbate by finite differences in our DFT code (76 atoms): 283 s on 16 vCPUs (AMD EPYC)."]}